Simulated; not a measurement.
{"formula": "CaLa3Ir", "space_group": "P-1", "property": "magnetic ground state among collinear orders", "method": {"name": "r²SCAN", "program": "dft", "known_error": "On metals with no moment on V to Ni or in an f shell in our tests, it told rightly whether a magnet has a net moment or is an antiferromagnet in 4 of 7, gave moments to 7 of 18 that have no magnetic order, and made weak magnets' moments several times too large. Its competing phases and elements may have used any of our builds. Put on one zero, their energies agreed within 0.13 meV per atom in nine of ten, but about one magnetic run in fifty ended in another state."}, "notes": ["The moments are spins alone, and a site's is that within a sphere whose radius is about 0.4 of its atom's shortest bond.", "A label such as La1 counts that element's sites, in the structure's order.", "The values with spin–orbit coupling rest on a further run, with no atom moved and the spins started along c. All the others leave it out.", "r²SCAN can give a metal moments that are too large, or that the real one lacks, and can choose the wrong order."], "caution": "Some of these results are doubtful; see the notes after them.", "structure": {"cell": {"a": 6.979, "b": 7.091, "c": 7.998, "alpha": 87.14, "beta": 70.24, "gamma": 79.06}, "sites": [["Ca", "2i", 0.251, 0.1185, 0.179], ["La", "2i", 0.2448, 0.6154, 0.9621], ["La", "2i", 0.2525, 0.6231, 0.4499], ["La", "2i", 0.2617, 0.1139, 0.6834], ["Ir", "2i", 0.5022, 0.2585, 0.3545]], "relaxed_in": "r²SCAN", "starting_structure": "a calculated one from the Open Quantum Materials Database"}, "values": {"magnetic_order": "ferromagnetic", "kind_of_order_is_decided_in_this_method": true, "net_moment_μB_per_formula_unit": 0.46, "magnetisation_T": 0.029, "site_moments_μB": {"La1": 0.09}, "spin_polarisation_at_fermi_level_percent": -5, "with_spin_orbit": {"net_spin_moment_μB_per_formula_unit": 0.47}, "without_it_on_the_same_k_points": {"net_spin_moment_μB_per_formula_unit": 0.47}, "list_of_orders": [{"order": "parallel spins", "energy_meV_per_magnetic_atom": 0}, {"order": "no moments", "energy_meV_per_magnetic_atom": 29}]}, "ground_state": {"method": "r²SCAN", "program": "dft", "energy_above_hull_meV_per_atom": 32}, "notes_on_the_results": {"notes": ["By their coarse meshes of k-points, the list's energies can be several meV off.", "The polarisation is averaged over about 0.1 eV, and is negative since it favours the minority spin.", "This is the lowest state found from 11 collinear starts. The list's distances and energies, per magnetic atom, are from rougher runs with fewer k-points, on the structure relaxed from parallel spins. With the two compared states relaxed and with the full k-points, the best other state lies 17.4 meV per magnetic atom higher. Most of the moment lies outside the spheres of the atoms that count as magnetic, so these energies aren't couplings between those atoms' spins. The atoms that count as magnetic here are 1/3 of the La."]}}